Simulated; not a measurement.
{"formula": "K2WCl6", "space_group": "C2/m", "property": "vacancy", "of": {"defect": "K vacancy", "charge": 0}, "method": {"name": "r²SCAN+U+rVV10 (U = 3 eV on W) supercell, relaxed in a fixed cell", "program": "dft", "known_error": ""}, "notes": ["Only the neutral defect was calculated, though in a crystal with a gap a charged one may cost less.", "The values leave out spin–orbit coupling.", "The remaining notes are on the crystal's structure and ground state.", "The magnetic orders were compared without spin–orbit coupling, which is strong on W, and can change which is lowest.", "r²SCAN+U+rVV10 can choose the wrong magnetic order, or give one to a crystal that really has none.", "With a U, an order of the d orbitals can distort a crystal far more than it really does."], "caution": "The crystal's structure or ground state is in some doubt; see the notes after the results.", "structure": {"cell": {"a": 11.805, "b": 6.932, "c": 7.177, "beta": 126.92}, "sites": [["K", "4i", 0.2476, 0, 0.7411], ["W", "2a", 0, 0, 0], ["Cl", "4i", 0.2487, 0, 0.299], ["Cl", "8j", 0.029, 0.2426, 0.7924]], "relaxed_in": "r²SCAN+U+rVV10 (U = 3 eV on W)", "starting_structure": "a calculated one from the Materials Project"}, "values": {"formation_energy_with_its_atom_put_in_its_element_eV": null, "element_as": null, "change_of_net_moment_muB": null}, "ground_state": {"method": "r²SCAN+U+rVV10", "program": "dft", "energy_above_hull_meV_per_atom": 0, "magnetic_order": "antiferromagnetic"}, "notes_on_the_results": {"notes": ["Its energy isn't settled. It changes how the orbitals are filled over 5.7 Å away, so the supercell has left the crystal's state. In a supercell of 72 atoms that repeats every 13.7 Å, the calculation gave 4.64 eV for the vacancy, against bcc K (space group Im-3m). The vacancy is set against the supercell relaxed without it, which lies 0.04 eV under the undistorted crystal. The cell's net moment changed by 1.00 μB. A lone vacancy's energy in this crystal may be very different, so nothing here counts as a value. A learned potential (PET-OMat) gave DFT its first guess.", "The remaining notes are on the crystal's structure and ground state.", "The crystal's relaxation began in space group Fm-3m with 9 atoms in the primitive cell, and didn't keep that symmetry.", "The gap in r²SCAN+U+rVV10 may be too narrow, but a U on Mo or W can also open a gap in a crystal that is really a metal."]}, "run_times": {"this_property": ["The learned potential PET-OMat, relaxations of a supercell with a vacancy (71 atoms, 1 defect position): 46 s on 16 vCPUs (AMD EPYC).", "r²SCAN+U+rVV10 relaxation in a fixed cell, 4 runs (4 k-points, spin-polarised): from 5.2 min (71 atoms, 12 steps) to 12 min (71 atoms, 14 steps) on 16 vCPUs (AMD EPYC), summing to 28 min.", "r²SCAN+U+rVV10 single point, 4 runs (spin-polarised): from 11 s (18 atoms, 16 k-points) to 1.7 min (71 atoms, 2×2×2 k-mesh) on 16 vCPUs (AMD EPYC), summing to 3.7 min.", "Together these used 8.8 vCPU-hours.", "Its runs, timed or not, include those on the perfect crystal, but not any shared ones behind its element's energy."]}}